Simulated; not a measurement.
{"formula": "Y2Ir4SnGe3", "space_group": "P-4m2", "property": "plasma frequency and Fermi velocity", "method": {"name": "r²SCAN", "program": "The DFT code and BoltzTraP2 26.3.1", "known_error": "In our tests on 28 metals, its plasma frequencies missed the measured ones by 13% in the median and were mostly too high, most of all in the magnets Fe and FeSn, at 1.7 and 2.6 times the measured."}, "notes": ["BoltzTraP2 interpolated the bands from 276 irreducible k-points. The sums over the Fermi surface are at 300 K, without spin–orbit coupling. The plasma frequency is Drude's, unscreened. All electrons are taken to have one mean free path λ, which isn't calculated. Correlations that make electrons heavier are left out."], "values": {"plasma_frequency_eV": 3.9, "rms_fermi_velocity_1e5_m_per_s": 4.85, "resistivity_times_mean_free_path_1e-16_ohm_m2": 16.8, "lowest_plasma_frequency_eV": 2.58, "highest_plasma_frequency_eV": 4.41, "resistivity_times_mean_free_path_along_best_axis_1e-16_ohm_m2": 13.4, "resistivity_times_mean_free_path_along_worst_axis_1e-16_ohm_m2": 35.1}, "structure": {"cell": {"a": 4.188, "c": 10.516}, "sites": [["Y", "2g", 0, 0.5, 0.2402], ["Ir", "1a", 0, 0, 0], ["Ir", "1b", 0.5, 0.5, 0], ["Ir", "2g", 0, 0.5, 0.645], ["Sn", "1c", 0.5, 0.5, 0.5], ["Ge", "1d", 0, 0, 0.5], ["Ge", "2g", 0, 0.5, 0.8727]], "relaxed_in": "r²SCAN", "starting_structure": "a calculated one from the Alexandria database"}, "ground_state": {"method": "r²SCAN", "program": "dft", "energy_above_hull_meV_per_atom": 80, "magnetic_order": "none"}, "notes_on_the_results": {"notes": ["The plasma frequency is 4.41 eV in the ab plane and 2.58 along c, with a root mean square of 3.90. On their own k-mesh, these sums have 0.46 states per eV and atom at the Fermi level.", "The resistivity times λ is 13.4 × 10⁻¹⁶ Ω m² in the ab plane and 35.1 along c, with a harmonic mean of 16.8."]}, "run_times": {"this_property": ["r²SCAN single point with band energies (10 atoms, 256 k-points, bands at 50 k-points): 22 s on 4 vCPUs (AMD EPYC).", "r²SCAN single point with band energies, 4 runs (10 atoms, 256 k-points): from 12 s (bands at 276 k-points) to 66 s (bands at 320 k-points) on 16 vCPUs, summing to 2.1 min.", "BoltzTraP2, band interpolation and Boltzmann transport, 3 runs (10 atoms, 7 bands): from 5 s (50 irreducible k-points) to 7 s (276 irreducible k-points) on 4 vCPUs (AMD EPYC), summing to 17 s.", "Together these used 36 vCPU-minutes."]}}